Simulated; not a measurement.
{"formula": "Np2PuO6", "space_group": "Immm", "property": "relaxed structure and formation energy", "method": {"name": "r²SCAN+U (U = 1 eV on Np and 1 eV on Pu)", "program": "dft", "known_error": "On 18 oxides and halides of Np and Pu in our tests, each left out of the fit of its elements' energies, it missed measured formation enthalpies by 0.04 eV per atom on average, but, partly against estimated enthalpies, it put some halides 0.05 to 0.27 too low."}, "notes": ["A learned potential took the relaxation's first steps, and DFT finished it. No distortion of lower symmetry was looked for, except any that an order of spins or orbitals brings, so the crystal may be unstable against one.", "The values with spin–orbit coupling rest on a further run, with no atom moved and the spins started along c. All the others leave it out.", "The hull is built from a list of measured and predicted phases of these elements, in the same method. Most of those were relaxed by a learned potential and then loosely by DFT, which in a few left the potential's cell as it was.", "The energies of the metals with a U, and of O₂, F₂ and Cl₂, each have a shift that is fitted to measured formation enthalpies.", "The density takes Pu's mass number as 244.", "A label such as O1 counts that element's sites, in the structure's order.", "The formation energy is relative to Np's fitted energy, Pu's fitted energy and O₂'s fitted energy.", "Our list of phases has no other structure of this formula, so none was compared.", "The moments on neptunium and plutonium are the spins alone, without the orbital moment, which opposes the spin and is usually as large or larger. The real moments on neptunium and plutonium, and their order, may be quite different, or they may vanish.", "Neptunium and plutonium have no stable isotopes, so this crystal is radioactive.", "Its gap is called direct or indirect in the zone of the magnetic cell, which is twice as large as the crystal's primitive cell and folds its bands.", "The formation energy isn't corrected for spin–orbit coupling.", "In our tests on NpO₂ and PuO₂, the gap in r²SCAN+U was 0.9 to 1.4 eV too narrow (against the measured gaps in McCleskey et al., J. Appl. Phys. 113, 013515, 2013).", "r²SCAN+U can choose the wrong magnetic order, or give one to a crystal that really has none."], "caution": "Some of these results are doubtful; see the notes after them.", "structure": {"cell": {"a": 3.831, "b": 5.433, "c": 11.536}, "sites": [["Np", "4i", 0, 0, 0.3334], ["Pu", "2a", 0, 0, 0], ["O", "4h", 0, 0.2519, 0.5], ["O", "8l", 0, 0.2507, 0.1665]], "relaxed_in": "r²SCAN+U (U = 1 eV on Np and 1 eV on Pu)", "before_relaxation": {"source": "a calculated one from the Alexandria database", "space_group": "Immm", "cell": {"a": 3.814, "b": 5.392, "c": 11.423}, "sites": [["Np", "4i", 0, 0, 0.3337], ["Pu", "2a", 0, 0, 0], ["O", "4h", 0, 0.2451, 0.5], ["O", "8l", 0, 0.2525, 0.1687]]}}, "values": {"formation_energy_eV_per_atom": -3.645, "energy_above_hull_meV_per_atom": 2, "band_gap_eV": 1.35, "gap_is_direct": false, "least_direct_gap_eV": 1.39, "density_g_per_cm3": 11.26, "volume_Å3_per_atom": 13.34, "magnetic_order": "antiferromagnetic", "kind_of_order_is_decided_in_this_method": true, "net_moment_μB_per_formula_unit": 0.0, "band_gap_with_spin_orbit_eV": 1.32, "dimensions_of_bonding": 3, "is_polar": false, "nearest_neighbours_Å": {"Pu–O": 2.34, "Np–O": 2.35}, "neighbours": {"Np": "8 O (4 at 2.35 and 4 at 2.36 Å) [NpO₈ cube]", "Pu": "8 O (4 at 2.34 and 4 at 2.35 Å) [PuO₈ cube]", "O1": "2 Pu at 2.34 Å and 2 Np at 2.36 Å", "O2": "3 Np (2 at 2.35 and 1 at 2.36 Å) and 1 Pu at 2.35 Å"}, "shortest_distances_of_other_pairs_Å": {"Np–Np": 3.83, "Pu–Pu": 3.83, "Np–Pu": 3.84}, "lowest_mixture_of_other_formulas": [{"formula": "NpO2", "space_group": "Fm-3m", "share_of_atoms": 0.556, "formation_energy_eV_per_atom": -3.662, "structure_is_from": "the Materials Project"}, {"formula": "NpPu3O8", "space_group": "Cmmm", "share_of_atoms": 0.444, "formation_energy_eV_per_atom": -3.626, "structure_is_by_analogy": true}], "energy_above_that_mixture_meV_per_atom": 2}, "notes_on_the_results": {"notes": ["Through its 8 O, Np shares edges with 7 Np and 5 Pu. Through its 8 O, Pu shares edges with 10 Np and 2 Pu.", "The relaxed crystal is itself among the listed phases, one from Alexandria.", "An order of the f orbitals strains the crystal by up to 0.3% and shifts atoms by up to 0.02 Å, which is averaged out in the structure that is given. Before that averaging, Pu has 8 O (2 at 2.33, 4 at 2.34 and 2 at 2.38 Å).", "Occupations of the f shells' natural orbitals, out of 1 for each spin, with U = 1 eV on Np and 1 eV on Pu: Np, majority 0.99 × 3, 0.14, 0.08 × 2, 0.07 and minority 0.13, 0.06 × 3, 0.03 × 3; Pu, majority 0.99 × 4, 0.20, 0.11, 0.10 and minority 0.15, 0.07 × 2, 0.05, 0.04 × 3. These 5f orbitals are found without spin–orbit coupling, which would mix them, so the real states are combinations of them.", "The electrons with a U may settle in several states, and this is the lowest that a search found in this cell. The orbitals with a U have less symmetry than the starting structure, and the atoms were free to follow."]}, "run_times": {"relaxation_and_ground_state": ["The learned potential PET-OMat, first guess at the structure, which DFT may not use (9 atoms): 8 s on 4 vCPUs (Intel Xeon).", "r²SCAN+U single point, 19 runs (spin-polarised): from 35 s (9 atoms, 80 k-points, light settings) to 3.5 min (36 atoms, 20 k-points, light settings) on 4 vCPUs (Intel Xeon), summing to 30 min.", "r²SCAN+U single point, 2 runs (spin-polarised): 2.0 min (36 atoms, 120 k-points) and 7.3 min (18 atoms, 240 k-points) on 16 vCPUs (Intel Xeon).", "r²SCAN+U search for the lowest filling of the orbitals, 2 runs (spin-polarised, light settings): 2.4 min (9 atoms, 32 k-points) and 3.5 min (18 atoms, 16 k-points) on 4 vCPUs (Intel Xeon).", "r²SCAN+U relaxation (9 atoms, 160 k-points, spin-polarised, 8 steps): 91 s on 16 vCPUs (Intel Xeon).", "r²SCAN+U relaxation (18 atoms, 240 k-points, spin-polarised, 8 steps): 14 min on 32 vCPUs (Intel Xeon).", "r²SCAN+U relaxation, with its SCF unconverged (18 atoms, 240 k-points, spin-polarised): 5.4 min on 16 vCPUs (Intel Xeon).", "r²SCAN+U single point with band energies, 2 runs (18 atoms, 240 k-points, spin-polarised): 2.0 min (bands at 103 k-points) and 2.6 min (bands at 51 k-points) on 16 vCPUs (Intel Xeon).", "r²SCAN+U single point with band energies (18 atoms, 25 k-points, bands at 10 k-points, spin-polarised): 74 s on 4 vCPUs (Intel Xeon).", "r²SCAN+U+SOC single point with band energies (18 atoms, 25 k-points, bands at 10 k-points): 3.3 min on 16 vCPUs (Intel Xeon).", "Together these used 17 vCPU-hours."]}}